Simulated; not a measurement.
{"formula": "C7H3N4I", "space_group": "P2_1", "property": "electric field gradients and quadrupole couplings", "method": {"name": "r²SCAN+rVV10", "program": "dft", "known_error": "In our tests on 74 crystals, 83 quadrupole couplings of various elements lay typically 10% from the measured ones, and within 25% four times in five, though small ones can be far off."}, "notes": ["The gradients are for atoms at rest. Vzz is the tensor's principal value of largest size. A coupling is the size of eQVzz/h, for the isotope's tabulated quadrupole moment Q (Stone, IAEA, INDC(NDS)-0833, 2021). A site's number counts its element's sites in the structure's order.", "Spin–orbit coupling is left out, which can move the gradients at and beside I. In our tests it moved some heavy elements' by next to nothing, and Bi's in Bi₂Se₃ by over half.", "Our tests had no ²H, and no ¹⁴N in a molecule. Where water or a CH₃, NH₃ or NH₄ group turns, a measured coupling is an average, and can be far smaller.", "The remaining notes are on the crystal's structure and ground state.", "In a crystal of molecules, the gap in r²SCAN+rVV10 was typically 35 to 45% narrower than by G₀W₀ in our tests."], "caution": "Some of these results are doubtful; see the notes after them.", "values": {"sites": {"C1": {"Vzz_1e21_V_per_m2": 2.57, "asymmetry": 0.39}, "C2": {"Vzz_1e21_V_per_m2": 2.63, "asymmetry": 0.55}, "C3": {"Vzz_1e21_V_per_m2": 3.41, "asymmetry": 0.2}, "C4": {"Vzz_1e21_V_per_m2": -2.13, "asymmetry": 0.67}, "C5": {"Vzz_1e21_V_per_m2": -2.72, "asymmetry": 0.15}, "C6": {"Vzz_1e21_V_per_m2": 1.02, "asymmetry": 0.9}, "C7": {"Vzz_1e21_V_per_m2": -3.36, "asymmetry": 0.06}, "H1": {"Vzz_1e21_V_per_m2": 2.83, "asymmetry": 0.07, "isotope": "2H", "quadrupole_coupling_size_MHz": 0.196, "highest_NQR_line_MHz": 0.15}, "H2": {"Vzz_1e21_V_per_m2": 2.77, "asymmetry": 0.07, "isotope": "2H", "quadrupole_coupling_size_MHz": 0.191, "highest_NQR_line_MHz": 0.147}, "H3": {"Vzz_1e21_V_per_m2": 2.8, "asymmetry": 0.05, "isotope": "2H", "quadrupole_coupling_size_MHz": 0.193, "highest_NQR_line_MHz": 0.148}, "N1": {"Vzz_1e21_V_per_m2": -4.38, "asymmetry": 0.63, "isotope": "14N", "quadrupole_coupling_size_MHz": 2.16, "highest_NQR_line_MHz": 1.96}, "N2": {"Vzz_1e21_V_per_m2": -8.01, "asymmetry": 0.38, "isotope": "14N", "quadrupole_coupling_size_MHz": 3.96, "highest_NQR_line_MHz": 3.34}, "N3": {"Vzz_1e21_V_per_m2": -10.0, "asymmetry": 0.05, "isotope": "14N", "quadrupole_coupling_size_MHz": 4.95, "highest_NQR_line_MHz": 3.78}, "N4": {"Vzz_1e21_V_per_m2": 9.13, "asymmetry": 0.58, "isotope": "14N", "quadrupole_coupling_size_MHz": 4.51, "highest_NQR_line_MHz": 4.04}, "I": {"Vzz_1e21_V_per_m2": 129, "asymmetry": 0.14, "Vzz_axis": "towards a neighbouring C", "isotope": "127I", "quadrupole_coupling_size_MHz": 2139, "highest_NQR_line_MHz": 639}}}, "structure": {"cell": {"a": 4.292, "b": 6.9, "c": 13.168, "beta": 97.75}, "sites": [["C", "2a", 0.0119, 0, 0.271], ["C", "2a", 0.0267, 0.2507, 0.8596], ["C", "2a", 0.0865, 0.9267, 0.1771], ["C", "2a", 0.1728, 0.396, 0.6714], ["C", "2a", 0.2175, 0.1473, 0.8011], ["C", "2a", 0.3814, 0.9711, 0.8089], ["C", "2a", 0.3998, 0.8356, 0.8889], ["H", "2a", 0.0272, 0.6922, 0.0686], ["H", "2a", 0.1021, 0.1396, 0.2989], ["H", "2a", 0.2349, 0.0114, 0.1336], ["N", "2a", 0.2836, 0.2208, 0.7093], ["N", "2a", 0.4126, 0.7237, 0.9549], ["N", "2a", 0.4687, 0.449, 0.2745], ["N", "2a", 0.4769, 0.0972, 0.6651], ["I", "2a", 0.2983, 0.4913, 0.5334]], "relaxed_in": "r²SCAN+rVV10", "starting_structure": "a measured one from the Crystallography Open Database"}, "ground_state": {"method": "r²SCAN+rVV10", "program": "dft", "energy_above_hull_meV_per_atom": 418, "magnetic_order": "none"}, "notes_on_the_results": {"notes": ["Among the atoms of I, Vzz lies along 2 different directions.", "By Löwdin's projections, I's p orbital along the axis of Vzz holds 0.99 electrons, and the two across it 1.92 each on average. These counts move charge from anions to cations, so they compare only between sites with like neighbours, and to about 0.03 electron. In our tests such counts followed large changes of a gradient, but not always those of about 10%.", "Where the asymmetry is near 1, Vzz's sign and axis say little."]}, "run_times": {"this_property": ["r²SCAN+rVV10 single point with electric field gradients (30 atoms, 112 k-points): 19 s on 16 vCPUs (AMD EPYC).", "r²SCAN+rVV10 single point (30 atoms, 112 k-points): 17 s on 16 vCPUs (Intel Xeon).", "Together these used 9.6 vCPU-minutes."]}}